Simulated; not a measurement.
{"formula": "MnSe2", "space_group": "Pa-3", "property": "electric field gradients and quadrupole couplings", "method": {"name": "r²SCAN", "program": "dft", "known_error": "In our tests on 74 crystals, none a known magnet or with a U, 83 quadrupole couplings lay typically 10% from the measured ones, but small ones can be far off, and in four salts with nearly degenerate d orbitals Fe's Mössbauer splittings were mostly 1.6 to 3 times too large."}, "notes": ["The gradients are for atoms at rest. Vzz is the tensor's principal value of largest size. A coupling is the size of eQVzz/h, for the isotope's tabulated quadrupole moment Q (Stone, IAEA, INDC(NDS)-0833, 2021).", "The gradients are those of the magnetic state, whose order, uneven filling of the orbitals or slight distortion can give a site a gradient or an asymmetry that the structure's symmetry forbids. Where it makes a site's atoms differ, the largest is given. An NQR line leaves out the hyperfine field of that order, which would split it.", "The remaining notes are on the crystal's structure and ground state.", "A real form can lie above another if it is made at high pressure or temperature. DFT can also misrank two forms, as r²SCAN puts rutile above anatase, and hcp Co above bcc.", "r²SCAN can choose the wrong magnetic order, or give one to a crystal that really has none."], "caution": "The crystal's structure or ground state is in some doubt; see the notes after the results.", "values": {"sites": {"Mn": {"Vzz_1e21_V_per_m2": 0.67, "asymmetry": 0.36, "Vzz_axis": "at 61° to its shortest bond (to Se)", "isotope": "55Mn", "quadrupole_coupling_size_MHz": 5.31, "highest_NQR_line_MHz": 1.56}, "Se": {"Vzz_1e21_V_per_m2": 50.9, "asymmetry": 0.0}}}, "structure": {"cell": {"a": 6.407}, "sites": [["Mn", "4a", 0, 0, 0], ["Se", "8c", 0.3924, 0.3924, 0.3924]], "relaxed_in": "r²SCAN", "starting_structure": "a measured one from the Crystallography Open Database"}, "ground_state": {"method": "r²SCAN", "program": "dft", "energy_above_hull_meV_per_atom": 47, "magnetic_order": "antiferromagnetic"}, "notes_on_the_results": {"notes": ["By Löwdin's projections, Mn's d orbitals hold 5.36 electrons, and dxy + dx²−y² − (dxz + dyz)/2 − dz² is 0.00, with z along the axis of Vzz. These counts move charge from anions to cations, so they compare only between sites with like neighbours, and to about 0.03 electron. A positive imbalance makes Vzz more positive, but uneven p orbitals, which aren't counted, often outweigh it.", "The remaining notes are on the crystal's structure and ground state.", "The crystal lies 47 meV per atom above another structure of this formula, one from our own calculations in space group P-3m1.", "In rougher runs, whose k-points may differ, another magnetic order has nearly the lowest one's energy, and a gap in r²SCAN that is about 0.4 eV narrower.", "In its magnetic order, a distortion shifts atoms by up to 0.01 Å, which is averaged out in the structure that is given.", "Without a U, the gap in r²SCAN of a compound with moments on an open d shell can be several times too narrow."]}, "run_times": {"this_property": ["r²SCAN single point with electric field gradients (24 atoms, 64 k-points, spin-polarised): 45 s on 16 vCPUs (AMD EPYC).", "r²SCAN single point (24 atoms, 64 k-points, spin-polarised): 55 s on 16 vCPUs (AMD EPYC).", "Together these used 27 vCPU-minutes."]}}